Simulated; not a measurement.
{"formula": "Y6SnSi2Te3", "space_group": "C2/m", "property": "optical response and colour of a metal", "method": {"name": "r²SCAN+rVV10", "program": "dft", "known_error": "In our tests on 21 metals, its reflectance near 633 nm missed the measured one by 4 percentage points in the median, but by 19 to 28 in copper, TiN and AuAl₂, and in an earlier test by 38 in VN."}, "notes": ["The spectrum is that of independent particles, without local fields or spin–orbit coupling. The free electrons' damping isn't calculated, but taken as 0.1 eV. The transitions between bands are smeared by 0.1 eV, and their lifetimes, which would smooth peaks and dips, are left out.", "A reflectance is a flat surface's at normal incidence, and the colour is that of its mirror reflection in daylight. They and ε are means over polarisations. The film is free-standing and has that mean ε, and the sunlight is AM1.5G. The sphere is far smaller than the wavelength, and a value for a range is a mean over photon energy.", "The lowest plasmon is taken as the first energy at which ε₁ rises through zero with an ε₂ under 2, or under 5 if that zero is sharp. The strongest peak of energy loss can lie far higher. Over 8 eV ε₁ often grazes zero, so the plasmon can be many eV wide, and another zero could have counted. Its energy hasn't been tested against measurement."], "values": {"unscreened_plasma_energy_of_free_electrons_eV": 1.82, "least_unscreened_plasma_energy_over_polarisations_eV": 1.7, "polarisation_of_plasmon_and_onset": "in the direction in which the crystal conducts best", "lowest_plasmon_eV": 15.05, "interband_onset_eV": null, "reflectance_percent": {"450 nm": 34, "550 nm": 36, "633 nm": 38, "650 nm": 38}, "permittivity_at_633_nm": {"ε1": 5.3, "ε2": 11}, "interband_ε2": {"0.5 eV": 11, "0.75 eV": 12, "1 eV": 14, "1.25 eV": 15, "1.5 eV": 14, "2 eV": 10, "3 eV": 9.1, "5 eV": 9.7}, "colour_CIELAB": {"L*": 66, "a*": 1, "b*": 3, "C*": 3}, "sunlight_absorbed_by_an_opaque_piece_percent": 60, "daylight_through_a_10_nm_film_percent": 41, "width_of_hyperbolic_range_eV": 0.0, "absorption_of_a_small_sphere_in_water_um2_per_um3": {"400 to 700 nm": 15, "700 to 1350 nm": 6.1}, "mean_interband_ε2_from_800_to_2500_nm": 13}, "structure": {"cell": {"a": 18.833, "b": 4.255, "c": 8.687, "beta": 104.2}, "sites": [["Y", "4i", 0.166, 0, 0.1073], ["Y", "4i", 0.1746, 0, 0.5664], ["Y", "4i", 0.4907, 0, 0.7515], ["Sn", "2a", 0, 0, 0], ["Si", "4i", 0.3323, 0, 0.6642], ["Te", "2c", 0, 0, 0.5], ["Te", "4i", 0.3353, 0, 0.1674]], "relaxed_in": "r²SCAN+rVV10", "starting_structure": "a calculated one from the Alexandria database"}, "ground_state": {"method": "r²SCAN+rVV10", "program": "dft", "energy_above_hull_meV_per_atom": 25, "magnetic_order": "none"}, "notes_on_the_results": {"notes": ["The free electrons' plasma energy is 1.82 eV (2.0 at 36° from a, 1.8 along b and 1.7 at 22° from c). The plasmon is given for light polarised in the direction in which the crystal conducts best. That polarisation's ε₁ first rises through zero at 0.39 eV, but with an ε₂ of 15 that is too damped to count as a plasmon. The lowest zero that is sharp, or has little loss, is the plasmon at 15.05 eV.", "Up to 8 eV, the mean ε₂ of the transitions between bands has local peaks of 15 at 1.3 eV and 9.8 at 4.9 eV. For light polarised in the direction in which the crystal conducts best, the ε₂ of the transitions between bands is already over 1 at 0.3 eV, the lowest energy that is looked at, so no onset is given. A clear window, in which it stays under 1 just above the plasmon, is looked for only where the plasmon lies under 5 eV.", "The absorption of a small sphere of it in water has no strong, clear peak between 0.5 and 5 eV, but rises to 44 μm² per μm³ by 5 eV. The sphere's plasmon needs ε₁ near −3.5 and a small ε₂.", "From 5.17 eV to 6.38 eV, ε₁ is negative for one polarisation and positive for another, and that is the widest of several such stretches. But to count as hyperbolic it has to be larger in size than ε₂ in both, and no such range is 0.05 eV wide. Within that stretch it comes nearest at 5.92 eV, where ε is −1.2 + 6.8i along b and 0.46 + 6.7i at 34° from c."]}, "run_times": {"this_property": ["r²SCAN+rVV10 single point with independent-particle optics (12 atoms, 200 k-points, 100-point k-mesh for the optics, 191 bands, k·p interpolation between the k-points): 69 s on 16 vCPUs (AMD EPYC)."]}}